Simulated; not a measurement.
{"material": "HfO2 with Y on 3.12% of the cation sites, Sc on 3.12% of the cation sites and compensating vacancies on 1.56% of the O sites, stress-free", "series": ["HfO2 with 1 X on cation sites, 1 Sc on cation sites and 1 anion vacancy, in a cell of 32 formula units, stress-free: the element X changes", "HfO2 with 1 Y on cation sites, 1 X on cation sites and 1 anion vacancy, in a cell of 32 formula units, stress-free: the element X changes", "Fluorite oxides with 1 Y on cation sites, 1 Sc on cation sites and 1 anion vacancy, in a cell of 32 formula units, stress-free: the host changes", "HfO2 with n Y on cation sites, n Sc on cation sites and n anion vacancies, in a cell of 32 formula units, stress-free: the number n changes"], "method": "Plane-wave PAW DFT in our DFT code, with static nuclei, in a neutral periodic cell of 32 formula units, Hf30YScO63. Structures were searched with the learned potential PET-MAD, which also proposed the steps, and relaxed on r²SCAN+rVV10's forces at the k-point (¼, ¼, ¼). Values in r²SCAN, PBEsol and LDA are each relaxed again in that functional, on its own lattice, and HSE06's are single points on the r²SCAN+rVV10 structures. Energies, gaps and charges are taken on four k-points that include Γ, after a search for lower electronic states, which also tries spin in the main method, and in the others if the gap is narrow. A gap is between the last filled and the first empty level there, a defect's included. The smooth cutoff is centred at 570 eV, or 510 eV in HSE06. The cell's edges are free and its angles held, but for the monoclinic phase's own. The polar phase's long axis is a, its polar and spacer layers alternate along b, and its polar axis is c. Space groups are those of the pure oxides. Each phase was tested for a plateau by relaxing its atoms further, towards 0.001 eV/Å, and then its cell if they moved, and any fall of over 0.5 meV per formula unit was kept. The cations are in one fixed quasi-random arrangement. Coordinations are Hoppe's effective ones, with their weighted bond lengths. PET-MAD tried each compensating vacancy or guest anion on each site in turn, separately in each stress-free phase. The search for the tetragonal phase leans against forms in which Hf and Zr lose their eighth bond, and of two searches for a sevenfold phase, one that keeps it whole is preferred to one that half collapses. Two cells' levels are lined up by the mean electrostatic potential at their O atoms. There is no vibrational, surface or interface energy.", "known_errors": ["The checks against measurements give mean differences, for r²SCAN+rVV10 unless another method is named. Our marks were set beforehand. A value's is in brackets, and changes between compositions or stresses have to be within 50% of their size, with 80% going the right way.", "The polar phase's lattice constants, against measured ones of HfO2 with Ce, Y or Zr and of ZrO2: 0.6% off on 16 values (mark 1%). This met our marks.", "The HSE06 gap, against a film of Hf0.5Zr0.5O2: 6% too high on 1 value (mark 10%). This met our marks.", "The tetragonal phase's energy over the monoclinic's at 0 K, against the heats of that change in hot HfO2 and ZrO2: 28% too high on 2 values (mark 30%); the change is 98% off. This missed our marks.", "Whether the dopants with which one lab found a high remanent polarisation (Y, La, Sr, Ba, Nd, Sm and Er) favour polar over monoclinic HfO2, at 6.25%, more than those with a low one (Al, Ga, In, Mg, Co and Ni): 42 of 42 pairs go the right way. This met our marks. The order within either group wasn't tested.", "Which way HfO2's phases move with more Y, Sr, Ba, Mg or Ce, against experiment: 5 of 6 go the right way. This met our marks. The wrong one is Mg's.", "Other dopants weren't checked, nor the effects of vacancies or strain.", "VASP's r²SCAN+rVV10 differs by 6% on 23 energies (of 36 meV per formula unit on average).", "In undoped crystals, on 33 energies (of 47 meV per formula unit on average), the differences from the RPA are 6% for r²SCAN+rVV10, 33% for r²SCAN, 13% for PBEsol, 35% for LDA and 50% for HSE06.", "A doped cell's stress-free phases are searched twice, the second time harder. So a lower form may remain.", "Another quasi-random arrangement of the dopants changed 84 energies between phases by 24% on average, and 28 meV per formula unit at most."], "doubts": ["Some of these results are doubtful; see the notes after them."], "energy_over_the_polar_phase_meV_per_formula_unit": {"monoclinic (P2₁/c)": {"r²SCAN+rVV10": -40.4, "r²SCAN": -56.6, "PBEsol": -55.6, "LDA": -44.8, "HSE06": -64.7, "methods_agree_on_the_sign": "yes"}, "antipolar orthorhombic (Pbca)": {"r²SCAN+rVV10": -15.0, "r²SCAN": -11.6, "PBEsol": -12.4, "LDA": -14.1, "HSE06": -9.1, "methods_agree_on_the_sign": "yes"}, "tetragonal (P4₂/nmc)": {"r²SCAN+rVV10": 40.3, "r²SCAN": 41.1, "PBEsol": 36.2, "LDA": 30.6, "HSE06": 37.1, "methods_agree_on_the_sign": "yes"}, "non-polar orthorhombic (Pbcn)": {"r²SCAN+rVV10": 83.9, "r²SCAN": 42.6, "PBEsol": 79.2, "HSE06": 22.0, "methods_agree_on_the_sign": "yes among these, but there is no value in LDA"}}, "lowest_of_these": {"r²SCAN+rVV10": "monoclinic", "r²SCAN": "monoclinic", "PBEsol": "monoclinic", "LDA": "monoclinic", "HSE06": "monoclinic"}, "r²SCAN+rVV10_over_the_polar_phase_in_two_other_quasi_random_arrangements_searched_once_meV_per_formula_unit": [{"monoclinic": -37.7, "antipolar": -18.4, "tetragonal": 49.5, "Pbcn": 72.1}, {"monoclinic": -42.6, "antipolar": -16.4, "tetragonal": 36.9, "Pbcn": 76.9}], "changes": {"from": "HfO2, stress-free", "the monoclinic (P2₁/c) phase's energy over the polar phase's, in meV per formula unit": {"r²SCAN+rVV10": 3.8, "r²SCAN": 5.1, "PBEsol": 5.2, "LDA": 4.8, "HSE06": 4.6, "methods_agree_on_the_sign": "yes"}, "the antipolar orthorhombic (Pbca) phase's energy over the polar phase's, in meV per formula unit": {"r²SCAN+rVV10": 4.8, "r²SCAN": 4.4, "PBEsol": 4.3, "LDA": 4.5, "HSE06": 4.3, "methods_agree_on_the_sign": "yes"}, "the tetragonal (P4₂/nmc) phase's energy over the polar phase's, in meV per formula unit": {"r²SCAN+rVV10": -41.0, "r²SCAN": -41.6, "PBEsol": -39.1, "LDA": -37.7, "HSE06": -40.1, "methods_agree_on_the_sign": "yes"}, "the non-polar orthorhombic (Pbcn) phase's energy over the polar phase's, in meV per formula unit": {"r²SCAN+rVV10": 18.0, "r²SCAN": 22.2, "PBEsol": 16.6, "HSE06": 26.1, "methods_agree_on_the_sign": "yes among these, but there is no value in LDA"}, "the polar phase's gap, in eV": {"r²SCAN+rVV10": -1.07, "r²SCAN": -0.98, "PBEsol": -0.85, "LDA": -0.89, "HSE06": -1.06, "methods_agree_on_the_sign": "yes"}, "the polar phase's last filled and first empty levels, in eV": {"HSE06": [0.03, -1.04]}}, "phases": {"polar orthorhombic (Pca2₁)": {"search": "PET-MAD relaxed 91 starts, of which 91 kept this phase, and r²SCAN+rVV10 refined 18.", "r²SCAN+rVV10": {"a_b_c_A": [5.234, 5.029, 5.066], "volume_per_cation_site_A3": 33.34, "by_element": {"Y": {"coordination": 6.7, "bond_A": 2.259, "bader_charge_e": 2.25}, "Hf": {"coordination": 6.7, "bond_A": 2.129, "bader_charge_e": 2.73}, "Sc": {"coordination": 5.8, "bond_A": 2.115, "bader_charge_e": 2.1}, "O": {"coordination": 3.4, "bond_A": 2.13, "bader_charge_e": -1.37}}, "mean_anion_shifts_from_fluorite_A": {"tetragonal_along_a": 0.34, "polar_along_c": 0.272, "antipolar_along_c": 0.272}, "rms_shift_from_the_pure_phase_A": 0.09}, "r²SCAN": {"a_b_c_A": [5.25, 5.04, 5.081]}, "PBEsol": {"a_b_c_A": [5.231, 5.028, 5.063]}, "LDA": {"a_b_c_A": [5.184, 4.987, 5.019]}, "gap_eV": {"r²SCAN+rVV10": 3.91, "r²SCAN": 4.0, "PBEsol": 3.53, "LDA": 3.48, "HSE06": 5.08}, "lowest_sites_found": [{"what": "anion vacancy", "bonded_sites": ["Hf", "Hf", "Sc"], "nearest_dopant_A": 2.0}]}, "monoclinic (P2₁/c)": {"search": "PET-MAD relaxed 91 starts, of which 91 kept this phase, and r²SCAN+rVV10 refined 17.", "r²SCAN+rVV10": {"a_b_c_A": [5.264, 5.107, 5.189], "angles_deg": [90.0, 90.0, 99.2], "volume_per_cation_site_A3": 34.42, "by_element": {"Y": {"coordination": 6.7, "bond_A": 2.247, "bader_charge_e": 2.24}, "Hf": {"coordination": 6.7, "bond_A": 2.124, "bader_charge_e": 2.72}, "Sc": {"coordination": 5.9, "bond_A": 2.109, "bader_charge_e": 2.09}, "O": {"coordination": 3.4, "bond_A": 2.127, "bader_charge_e": -1.36}}}, "r²SCAN": {"a_b_c_A": [5.297, 5.13, 5.188], "angles_deg": [90.0, 90.0, 99.5]}, "PBEsol": {"a_b_c_A": [5.275, 5.113, 5.181], "angles_deg": [90.0, 90.0, 99.6]}, "LDA": {"a_b_c_A": [5.218, 5.064, 5.146], "angles_deg": [90.0, 90.0, 99.5]}, "gap_eV": {"r²SCAN+rVV10": 4.06, "r²SCAN": 4.12, "PBEsol": 3.65, "LDA": 3.6, "HSE06": 5.24}, "last_filled_and_first_empty_levels'_shifts_from_the_polar_phase_eV": {"HSE06": [0.01, 0.18]}, "lowest_sites_found": [{"what": "anion vacancy", "bonded_sites": ["Hf", "Hf", "Sc"], "nearest_dopant_A": 2.1}]}, "antipolar orthorhombic (Pbca)": {"search": "PET-MAD relaxed 91 starts, of which 91 kept this phase, and r²SCAN+rVV10 refined 18.", "r²SCAN+rVV10": {"a_b_c_A": [5.224, 5.003, 5.069], "volume_per_cation_site_A3": 33.12, "by_element": {"Y": {"coordination": 6.8, "bond_A": 2.259, "bader_charge_e": 2.25}, "Hf": {"coordination": 6.8, "bond_A": 2.131, "bader_charge_e": 2.73}, "Sc": {"coordination": 5.9, "bond_A": 2.117, "bader_charge_e": 2.09}, "O": {"coordination": 3.4, "bond_A": 2.132, "bader_charge_e": -1.37}}}, "r²SCAN": {"a_b_c_A": [5.234, 5.018, 5.084]}, "PBEsol": {"a_b_c_A": [5.222, 5.002, 5.066]}, "LDA": {"a_b_c_A": [5.18, 4.96, 5.022]}, "gap_eV": {"r²SCAN+rVV10": 3.98, "r²SCAN": 4.07, "PBEsol": 3.61, "LDA": 3.56, "HSE06": 5.15}, "last_filled_and_first_empty_levels'_shifts_from_the_polar_phase_eV": {"HSE06": [-0.12, -0.04]}, "lowest_sites_found": [{"what": "anion vacancy", "bonded_sites": ["Hf", "Hf", "Sc"], "nearest_dopant_A": 2.0}]}, "tetragonal (P4₂/nmc)": {"search": "PET-MAD relaxed 91 starts, of which 91 kept this phase, and r²SCAN+rVV10 refined 18.", "r²SCAN+rVV10": {"a_b_c_A": [5.166, 5.083, 5.057], "volume_per_cation_site_A3": 33.2, "by_element": {"Y": {"coordination": 7.6, "bond_A": 2.317, "bader_charge_e": 2.26}, "Hf": {"coordination": 6.6, "bond_A": 2.134, "bader_charge_e": 2.73}, "Sc": {"coordination": 5.6, "bond_A": 2.116, "bader_charge_e": 2.11}, "O": {"coordination": 3.4, "bond_A": 2.138, "bader_charge_e": -1.37}}, "rms_shift_from_the_pure_phase_A": 0.24, "share_of_Hf_and_Zr_with_eight_bonds_of_those_that_vacancies_allow": 0.61}, "r²SCAN": {"a_b_c_A": [5.194, 5.1, 5.071]}, "PBEsol": {"a_b_c_A": [5.161, 5.085, 5.056]}, "LDA": {"a_b_c_A": [5.099, 5.04, 5.013]}, "gap_eV": {"r²SCAN+rVV10": 4.71, "r²SCAN": 4.72, "PBEsol": 4.22, "LDA": 4.24, "HSE06": 5.89}, "last_filled_and_first_empty_levels'_shifts_from_the_polar_phase_eV": {"HSE06": [-0.01, 0.81]}, "lowest_sites_found": [{"what": "anion vacancy", "bonded_sites": ["Hf", "Hf", "Hf", "Sc"], "nearest_dopant_A": 2.1}]}, "non-polar orthorhombic (Pbcn)": {"search": "PET-MAD relaxed 91 starts, of which 91 kept this phase, and r²SCAN+rVV10 refined 18.", "r²SCAN+rVV10": {"a_b_c_A": [5.652, 4.948, 5.197], "volume_per_cation_site_A3": 36.33, "by_element": {"Y": {"coordination": 5.9, "bond_A": 2.244, "bader_charge_e": 2.26}, "Hf": {"coordination": 5.8, "bond_A": 2.079, "bader_charge_e": 2.73}, "Sc": {"coordination": 4.9, "bond_A": 2.048, "bader_charge_e": 2.1}, "O": {"coordination": 2.9, "bond_A": 2.082, "bader_charge_e": -1.37}}}, "r²SCAN": {"a_b_c_A": [5.719, 4.93, 5.231]}, "PBEsol": {"a_b_c_A": [5.661, 4.946, 5.196]}, "gap_eV": {"r²SCAN+rVV10": 4.24, "r²SCAN": 4.26, "PBEsol": 3.96, "HSE06": 5.45}, "last_filled_and_first_empty_levels'_shifts_from_the_polar_phase_eV": {"HSE06": [-0.36, 0.02]}, "lowest_sites_found": [{"what": "anion vacancy", "bonded_sites": ["Hf", "Hf", "Sc"], "nearest_dopant_A": 2.0}]}}, "r²SCAN+rVV10_structure_of_the_polar_phase": {"cell_A": [[10.468, 0.0, 0.0], [0.0, 10.058, 0.0], [0.0, 0.0, 10.131]], "fractional_positions": {"Y": "0.0122 0.0042 0.0023", "Hf": "0.0169 0.0092 0.4978; 0.9859 0.2461 0.2493; 0.9827 0.2410 0.7497; 0.0184 0.5087 0.0017; 0.0173 0.5087 0.5010; 0.9819 0.7432 0.2496; 0.9826 0.7388 0.7493; 0.2345 0.0124 0.2529; 0.2323 0.0050 0.7453; 0.2599 0.2320 0.9824; 0.2650 0.2430 0.5003; 0.2338 0.5080 0.7493; 0.2660 0.7407 0.9985; 0.2669 0.7434 0.5019; 0.5168 0.0074 0.0033; 0.5173 0.0051 0.5029; 0.5014 0.2352 0.2596; 0.4854 0.2400 0.7507; 0.5129 0.5088 0.9980; 0.5136 0.5106 0.4970; 0.4814 0.7411 0.2483; 0.4846 0.7404 0.7504; 0.7396 0.0075 0.2505; 0.7339 0.0079 0.7516; 0.7670 0.2430 0.0007; 0.7692 0.2416 0.5019; 0.7317 0.5114 0.2493; 0.7323 0.5076 0.7482; 0.7667 0.7369 0.9956; 0.7663 0.7413 0.5006", "Sc": "0.2234 0.5301 0.2600", "O": "0.1421 0.1533 0.1269; 0.1187 0.1490 0.3744; 0.1319 0.1443 0.6217; 0.1224 0.1476 0.8662; 0.0802 0.4093 0.1786; 0.1822 0.4122 0.4335; 0.0657 0.4103 0.6813; 0.1861 0.4099 0.9317; 0.1265 0.6561 0.1242; 0.1149 0.6510 0.3777; 0.1345 0.6438 0.6251; 0.1170 0.6403 0.8739; 0.0690 0.9147 0.2007; 0.1891 0.9164 0.4367; 0.0655 0.9082 0.6782; 0.1893 0.9043 0.9213; 0.3846 0.1373 0.1262; 0.3720 0.1069 0.3751; 0.3845 0.1064 0.6242; 0.3682 0.0980 0.8734; 0.4256 0.3463 0.4154; 0.3162 0.3378 0.6805; 0.4281 0.3401 0.9305; 0.3787 0.6021 0.1255; 0.3667 0.6119 0.3764; 0.3832 0.6037 0.6253; 0.3672 0.6054 0.8736; 0.3204 0.8485 0.1742; 0.4346 0.8411 0.4291; 0.3198 0.8386 0.6792; 0.4384 0.8368 0.9325; 0.6382 0.1434 0.1284; 0.6227 0.1415 0.3801; 0.6348 0.1445 0.6276; 0.6134 0.1439 0.8788; 0.5556 0.4079 0.1771; 0.6781 0.4054 0.4248; 0.5649 0.4075 0.6752; 0.6796 0.4084 0.9279; 0.6297 0.6444 0.1244; 0.6153 0.6448 0.3742; 0.6318 0.6433 0.6234; 0.6178 0.6435 0.8734; 0.5656 0.9146 0.1847; 0.6852 0.9094 0.4308; 0.5663 0.9095 0.6809; 0.6829 0.9112 0.9329; 0.8805 0.1147 0.1316; 0.8694 0.1062 0.3772; 0.8841 0.1042 0.6250; 0.8603 0.1122 0.8714; 0.8176 0.3470 0.1797; 0.9325 0.3419 0.4295; 0.8169 0.3406 0.6786; 0.9364 0.3382 0.9329; 0.8805 0.6046 0.1238; 0.8649 0.6052 0.3733; 0.8821 0.6044 0.6236; 0.8663 0.5959 0.8730; 0.8189 0.8423 0.1737; 0.9327 0.8393 0.4318; 0.8144 0.8384 0.6804; 0.9286 0.8266 0.9234"}}, "notes_on_the_results": {"doubts": ["The cell that is listed as tetragonal is so only on average. It has distorted with the cell's own period, and only 61% of the Hf and Zr that could have eight bonds keep them. An undistorted tetragonal phase would lie higher.", "In LDA, the Pbcn phase relaxed to a structure nearer to the polar phase. It ended 0.09 Å rms from the pure polar phase, with 0 atoms over 0.7 Å from its sites, and 4% of the way to another variant of it."]}, "run_times": ["one phase's search with PET-MAD, and its r²SCAN+rVV10 relaxations in our DFT code, 20 runs (95 atoms): 672 to 3,590 s each on 4 vCPUs (AMD EPYC).", "tighter r²SCAN+rVV10 relaxations of the phases in our DFT code, 15 runs (95 atoms): 54 to 296 s each on 8 vCPUs (AMD EPYC, Intel Xeon).", "r²SCAN+rVV10 single points in our DFT code, with a search for lower electronic states and Bader charges (95 atoms): 797 s on 16 vCPUs (AMD EPYC).", "the phases, bands and saddle relaxed again in r²SCAN, in our DFT code, with steps from PET-MAD (95 atoms): 3,230 s on 8 vCPUs (AMD EPYC).", "tighter r²SCAN relaxations of the phases in our DFT code (95 atoms): 293 s on 8 vCPUs (AMD EPYC).", "r²SCAN single points in our DFT code, with a search for lower electronic states (95 atoms): 1,155 s on 8 vCPUs (Intel Xeon).", "the phases, bands and saddle relaxed again in PBEsol, in our DFT code, with steps from PET-MAD (95 atoms): 1,221 s on 8 vCPUs (AMD EPYC).", "tighter PBEsol relaxations of the phases in our DFT code (95 atoms): 372 s on 8 vCPUs (Intel Xeon).", "PBEsol single points in our DFT code, with a search for lower electronic states (95 atoms): 388 s on 8 vCPUs (Intel Xeon).", "the phases, bands and saddle relaxed again in LDA, in our DFT code, with steps from PET-MAD (95 atoms): 2,463 s on 8 vCPUs (AMD EPYC).", "tighter LDA relaxations of the phases in our DFT code (95 atoms): 217 s on 8 vCPUs (Intel Xeon).", "LDA single points in our DFT code, with a search for lower electronic states (95 atoms): 548 s on 8 vCPUs (Intel Xeon).", "HSE06 single points in our DFT code, with a search for lower electronic states (95 atoms): 6,160 s on 16 vCPUs (AMD EPYC 9755).", "r²SCAN+rVV10 single points in our DFT code, with a search for lower electronic states, 3 runs (95 atoms): 199 to 425 s each on 8 vCPUs (AMD EPYC, Intel Xeon).", "HSE06 single points in our DFT code, with a search for lower electronic states (95 atoms): 85 s on one H100."]}